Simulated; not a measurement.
{"formula": "GdRh2B2C", "space_group": "I4/mmm", "property": "core-level shift in X-ray photoemission", "of": {"line": "B 1s", "reference": "ZrB₂, in space group 191"}, "method": {"name": "r²SCAN without spin–orbit coupling, with a core electron lifted to the Fermi level on one atom in a supercell of 54 atoms, and the valence electrons relaxed (ΔSCF). Our own script subtracts the reference crystal's result", "program": "VASP 6.6.1", "known_error": "Our only tests on magnets were ten lines of Fe, Co, Ni, NiO, Co₃Sn₂S₂, CuBi₂O₄ and VN (to which r²SCAN gives moments), of which divalent Cu's lay 1.5 eV below the measured one, and the others from 0.7 below to 0.4 above, while in ionic oxides without moments most lines were about 1 eV too high."}, "notes": ["The spins were started in the crystal's ferromagnetic order. The reference, ZrB₂, is calculated with no moments allowed, so any shift includes what the moments themselves do.", "The f states of Gd are treated as ordinary bands, without spin–orbit coupling or a correction for their correlation. If they lie at the Fermi level, both the hole's screening and the energy, which is counted from there, are less sure than usual.", "A positive shift is a higher binding energy than the reference's. The initial-state part is from the level's depth in the ground state, and the screening part is positive where the hole is screened less well than in the reference. Satellites, vibrations and surfaces are left out.", "The level's depth is from the crystal's own cell, and the screening part from two runs of the supercell with the same settings, with the hole and without. There the hole's atom is a species of its own, and the others may have softer PAW files.", "The reference was calculated at its measured structure.", "The remaining notes are on the crystal's structure and ground state.", "r²SCAN can choose the wrong magnetic order in a metal."], "caution": "The crystal's structure or ground state is in some doubt; see the notes after the results.", "structure": {"cell": {"a": 3.79, "c": 10.323}, "sites": [["Gd", "2a", 0, 0, 0], ["Rh", "4d", 0, 0.5, 0.25], ["B", "4e", 0, 0, 0.3552], ["C", "2b", 0, 0, 0.5]], "relaxed_in": "r²SCAN", "starting_structure": "a calculated one from the Materials Project"}, "values": {"binding_energy_from_the_fermi_level_eV": 187.46, "binding_energy_shift_eV": -0.44, "initial_state_part_eV": -0.46, "screening_part_eV": 0.02, "counted_from": "the Fermi level", "reference_counted_from": "the Fermi level"}, "ground_state": {"method": "r²SCAN", "program": "our DFT code", "energy_above_hull_meV_per_atom": 0, "magnetic_order": "ferromagnetic", "kind_of_order_is_decided_in_this_method": false}, "notes_on_the_results": {"notes": ["The remaining notes are on the crystal's structure and ground state.", "The magnetic order is undecided, since the lowest states are too close to rank with confidence."]}, "run_times": {"this_property": ["VASP, r²SCAN ground state with its core levels, 2 runs: 29 s (3 atoms, 8,379 k-points) and 1.8 min (6 atoms, 1,200 k-points, spin-polarised) on 16 vCPUs (AMD EPYC).", "VASP, r²SCAN ΔSCF core-level binding energy from a ground state and a core-hole run, 2 runs: 12 min (81 atoms, 48 k-points) and 33 min (54 atoms, 32 k-points, spin-polarised) on 16 vCPUs.", "Together these used 13 vCPU-hours.", "Its runs, timed or not, include those on its reference."]}}